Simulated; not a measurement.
{"formula": "FePS", "space_group": "P2_1/c", "property": "electronic permittivity and Born charges", "method": {"name": "HSE06 perturbation theory, with the ions held, on the structure from r²SCAN", "program": "dft", "known_error": "In our tests of HSE06 on 19 crystals without moments, the electronic permittivity was typically 2% from the measured one, and at worst 35% too low."}, "notes": ["The structure's stability wasn't tested in HSE06."], "caution": "Some of these results are doubtful; see the notes after them.", "structure": {"cell": {"a": 5.5, "b": 5.489, "c": 5.544, "beta": 111.11}, "sites": [["Fe", "4e", 0.2235, 0.0008, 0.2075], ["P", "4e", 0.3524, 0.6264, 0.1266], ["S", "4e", 0.1596, 0.1255, 0.8162]], "relaxed_in": "r²SCAN", "starting_structure": "a calculated one from the Materials Project"}, "values": {"electronic_permittivity": null, "refractive_index": null, "principal_refractive_indices": null, "birefringence": null, "reflectance_below_the_gap": null, "electronic_polarisability_Å3_per_formula_unit": null, "electronic_permittivity_tensor": null, "born_charges_e": null}, "ground_state": {"method": "r²SCAN", "program": "dft", "energy_above_hull_meV_per_atom": 37, "magnetic_order": "none"}, "notes_on_the_results": {"notes": ["The numbers that follow are only as calculated, and are too unsure to count as results. The response to a field didn't converge with the k-points of our usual mesh, and no finer one was run.", "Electronic permittivity ε∞, with the ions held: 13.86 along b, and from 15.62 to 19.12 in the plane of a and c, with a mean of 16.20. Well below the gap and above the vibrations, the mean gives a refractive index of 4.025, and the birefringence is 0.649.", "Born charges in e, as means over directions: Fe −4.77 (principal values −6.04, −4.57 and −3.71), P +2.87 (principal values +2.21, +2.86 and +3.55), S +1.90 (principal values +1.20, +1.97 and +2.54).", "Where the gap without exact exchange is narrow or closed, as it is here, HSE06's electronic permittivity can be far off.", "The remaining notes are on the crystal's structure and ground state.", "The crystal lies 37 meV per atom above another structure of this formula, one from our own calculations in space group P2_1/c too but with its atoms arranged differently.", "At its size, the gap in r²SCAN is typically 20 to 40% too narrow, by our tests, and can be under half the real one."]}, "run_times": {"this_property": ["HSE06 single point (12 atoms, 48 k-points): 14 s on 16 vCPUs (AMD EPYC).", "HSE06 DFPT permittivity and Born charges with their ground state (12 atoms, 48 k-points): 22 min on 16 vCPUs (AMD EPYC).", "Together these used 5.9 vCPU-hours."]}}